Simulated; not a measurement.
{"formula": "La2CoSnO6", "space_group": "C2/m", "property": "band gap", "method": {"name": "HSE06, without phonons or spin–orbit coupling, but for the values that name the coupling", "program": "dft", "known_error": "In our tests on 44 magnetic insulators of 3d metals, HSE06 missed the measured gap, mostly an edge of absorption, by 0.7 eV on average, and was usually too wide."}, "notes": ["Whether the gap is direct is judged in the zone of the magnetic cell, which is twice as large as the crystal's primitive cell and folds its bands.", "Excitations within a partly filled d shell can absorb light far below this gap.", "That is with the moments along c, and is only an estimate, since a magnet's band edges may be other states in the two methods.", "The remaining notes are on the crystal's structure and ground state.", "r²SCAN+U can choose the wrong magnetic order, or give one to a crystal that really has none."], "structure": {"cell": {"a": 9.898, "b": 5.653, "c": 5.701, "beta": 124.74}, "sites": [["La", "4i", 0.2515, 0, 0.7672], ["Co", "2a", 0, 0, 0], ["Sn", "2d", 0, 0.5, 0.5], ["O", "4i", 0.2562, 0, 0.3584], ["O", "8j", 0.0586, 0.2506, 0.8058]], "relaxed_in": "r²SCAN+U (U = 2.3 eV on Co)", "starting_structure": "a calculated one from the Alexandria database"}, "values": {"band_gap_eV": 4.21, "gap_type": "indirect, but nearly direct", "least_direct_gap_eV": 4.23, "band_gap_with_spin_orbit_eV": 4.2, "sizes_of_the_largest_moments_within_atomic_spheres_μB": {"Co": 2.62}}, "ground_state": {"method": "r²SCAN+U", "program": "dft", "energy_above_hull_meV_per_atom": 13, "band_gap_eV": 3.34, "band_gap_with_spin_orbit_eV": 3.34, "magnetic_order": "antiferromagnetic"}, "notes_on_the_results": {"notes": ["The gap with spin–orbit coupling is HSE06's, less the 0.01 eV that the coupling takes from the gap in r²SCAN+U on this structure."]}, "run_times": {"this_property": ["HSE06 single point with band energies (20 atoms, 24 k-points, bands at 4 k-points, spin-polarised): 45 s on 16 vCPUs (AMD EPYC)."]}}